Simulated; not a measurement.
{"formula": "K2SrTa2O7", "space_group": "I4/mmm", "property": "refractive index and optical absorption", "method": {"name": "r²SCAN by independent particles, moved to HSE06's gap, without excitons, local fields, phonons or spin–orbit coupling", "program": "dft", "known_error": "In our tests on 54 crystals with direct gaps over 1.2 eV, it missed the refractive index measured below the gap by 3% on average, while Abbe numbers were about a quarter too high, and absorption near the edge was often only half the measured."}, "notes": ["The onsets share the error of HSE06's gap. In our tests on 25 oxides of early transition metals to which it gave 2 to 4 eV, HSE06 missed the measured gap, mostly an edge of absorption, by 0.4 eV on average, and was usually too wide.", "The remaining notes are on the crystal's structure and ground state.", "The gap in r²SCAN is typically 20 to 30% too narrow, by our tests."], "caution": "Some of these results are doubtful; see the notes after them.", "structure": {"cell": {"a": 3.979, "c": 21.774}, "sites": [["K", "4e", 0, 0, 0.1932], ["Sr", "2a", 0, 0, 0], ["Ta", "4e", 0, 0, 0.4033], ["O", "2b", 0, 0, 0.5], ["O", "4e", 0, 0, 0.3183], ["O", "8g", 0, 0.5, 0.0877]], "relaxed_in": "r²SCAN", "starting_structure": "a measured one from the Crystallography Open Database"}, "values": {"refractive_index_at_long_wavelengths": 1.93, "electronic_permittivity": 3.74, "refractive_index_at_589_nm": 1.97, "refractive_index_at_589_nm_by_polarisation": {"across c": 1.96, "along c": 2.01}, "birefringence_at_long_wavelengths": 0.052, "birefringence_at_589_nm": 0.052, "abbe_number": 33, "onset_of_direct_absorption_at_1_per_μm_eV": 4.8, "onset_above_band_gap_eV": 1.19, "onset_of_direct_absorption_at_10_per_μm_eV": 5.3, "direct_absorption_at_589_nm_per_μm": 0, "efficiency_of_an_ideal_solar_cell_0.5_μm_thick_by_direct_absorption_percent": 0.0}, "measured": ["The measured optical gap is about 3.8 eV, at an unstated temperature, by diffuse reflectance, on a powder, taken here to be of the form with space group I4/mmm (Shimizu et al., 2004).", "A measured optical gap includes the effect of vibrations, which usually narrow it, by as much as 1 eV in the widest gaps. The exciton's binding lowers it too, and only some calculations include that. It can lie above a calculated one where the gap is indirect or forbidden, or where it is read from a Tauc plot, which depends on the kind of transition that is assumed."], "ground_state": {"method": "r²SCAN", "program": "dft", "energy_above_hull_meV_per_atom": 0, "magnetic_order": "none"}, "notes_on_the_results": {"notes": ["Every transition is moved up by 1.04 eV, which makes the least direct gap 4.10 eV, as in HSE06. The band gap in HSE06 is 3.61 eV, and without phonons nothing is absorbed between the two.", "The transition across r²SCAN's least direct gap, at Γ, is forbidden or nearly so: its Kane energy 2|p|²/m is under 0.01 eV. The first transition at that point whose mean Kane energy is 1 eV or more lies 0.72 eV higher.", "Direct absorption that is under 1 per μm, but can still matter in a thick piece, begins at the least direct gap of 4.10 eV.", "Some polarisation reaches 1 per μm at 4.80 eV, and at 5.73 eV all of them do, a spread of 0.93 eV. By axis, it is first reached at 4.80 eV across c and 5.73 eV along c.", "Up to 11 eV, the mean ε₂, smoothed, has peaks of 5.5 at 7.1 eV and 5.8 at 7.8 eV.", "Spin–orbit coupling, which is left out, narrows the least direct gap by 0.08 eV, and may move the onsets by as much."]}, "run_times": {"this_property": ["HSE06 single point with band energies (12 atoms, 64 k-points, bands at 2 k-points): 20 s on 16 vCPUs (AMD EPYC).", "r²SCAN single point with independent-particle optics, 2 runs (12 atoms, 100 k-points): 7 s (1 k-point for the optics, 35 empty bands) and 97 s (53 empty bands) on 4 vCPUs (AMD EPYC).", "Together these used 12 vCPU-minutes."]}}